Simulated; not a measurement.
{"formula": "Ni2Rh", "space_group": "Cmcm", "property": "plasma frequency and Fermi velocity", "method": {"name": "r²SCAN", "program": "The DFT code and BoltzTraP2 26.3.1", "known_error": "In our tests on 28 metals, its plasma frequencies missed the measured ones by 13% in the median and were mostly too high, most of all in the magnets Fe and FeSn, at 1.7 and 2.6 times the measured."}, "notes": ["BoltzTraP2 interpolated the bands from 1156 irreducible k-points. The sums over the Fermi surface are at 300 K, without spin–orbit coupling. The plasma frequency is Drude's, unscreened. All electrons are taken to have one mean free path λ, which isn't calculated. Correlations that make electrons heavier are left out.", "These are the figures of the magnetic order that is given, and can change much with that order.", "The remaining notes are on the crystal's structure and ground state.", "r²SCAN can give a metal moments that are too large, or that the real one lacks, and can choose the wrong order."], "caution": "The crystal's structure or ground state is in some doubt; see the notes after the results.", "structure": {"cell": {"a": 3.605, "b": 10.893, "c": 3.624}, "sites": [["Ni", "4c", 0, 0.0841, 0.25], ["Ni", "4c", 0, 0.752, 0.25], ["Rh", "4c", 0, 0.4123, 0.25]], "relaxed_in": "r²SCAN", "starting_structure": "a calculated one from the Alexandria database"}, "values": {"plasma_frequency_eV": 5.5, "rms_fermi_velocity_1e5_m_per_s": 4.09, "resistivity_times_mean_free_path_1e-16_ohm_m2": 7.79, "lowest_plasma_frequency_eV": 4.87, "highest_plasma_frequency_eV": 5.99, "resistivity_times_mean_free_path_along_best_axis_1e-16_ohm_m2": 6.78, "resistivity_times_mean_free_path_along_worst_axis_1e-16_ohm_m2": 10.6, "spin_polarisation_of_current_percent": 10}, "ground_state": {"method": "r²SCAN", "program": "dft", "energy_above_hull_meV_per_atom": 8, "magnetic_order": "ferromagnetic"}, "notes_on_the_results": {"notes": ["The plasma frequency is 5.99 eV along a, 5.58 along c and 4.87 along b, with a root mean square of 5.50.", "The resistivity times λ is 6.78 × 10⁻¹⁶ Ω m² along c, 6.96 along a and 10.6 along b, with a harmonic mean of 7.79.", "The mean plasma frequency is 4.08 eV for the majority spin and 3.69 eV for the minority spin, which add in squares. In these sums the two spins have 0.12 and 0.69 states per eV and atom, with root-mean-square velocities of 7.79 and 2.98 × 10⁵ m/s. With one relaxation time, the current's spin polarisation is 10%, in favour of the majority spin.", "The remaining notes are on the crystal's structure and ground state.", "The ground state leaves out spin–orbit coupling, which is strong on Rh, and can change or remove the moments, and with them the order and any gap."]}, "run_times": {"this_property": ["r²SCAN single point with band energies, 6 runs (6 atoms, 1,200 k-points, spin-polarised): from 17 s (bands at 170 k-points) to 22 s (bands at 320 k-points) on 16 vCPUs (AMD EPYC), summing to 1.9 min.", "BoltzTraP2, band interpolation and Boltzmann transport, 3 runs (6 atoms, 16 bands): from 25 s (469 irreducible k-points) to 32 s (170 irreducible k-points) on 4 vCPUs (Intel Xeon), summing to 86 s.", "Together these used 36 vCPU-minutes."]}}